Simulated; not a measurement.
{"formula": "Ba2Ir3PdSb4", "space_group": "P-4m2", "property": "electric field gradients and quadrupole couplings", "method": {"name": "r²SCAN", "program": "our DFT code", "known_error": "These runs use's own PAW data, which differ from the ground state's."}, "notes": ["The gradients are for atoms at rest. Vzz is the tensor's principal value of largest size. A coupling is the size of eQVzz/h, for the isotope's tabulated quadrupole moment Q (Stone, IAEA, INDC(NDS)-0833, 2021). A site's number counts its element's sites in the structure's order.", "Spin–orbit coupling is left out, which can move the gradients at and beside Ir and Sb. In our tests it moved some heavy elements' by next to nothing, and Bi's in Bi₂Se₃ by over half."], "caution": "Some of these results are doubtful; see the notes after them.", "structure": {"cell": {"a": 4.738, "c": 10.439}, "sites": [["Ba", "2g", 0, 0.5, 0.2494], ["Ir", "1a", 0, 0, 0], ["Ir", "2g", 0, 0.5, 0.6174], ["Pd", "1b", 0.5, 0.5, 0], ["Sb", "1c", 0.5, 0.5, 0.5], ["Sb", "1d", 0, 0, 0.5], ["Sb", "2g", 0, 0.5, 0.8734]], "relaxed_in": "r²SCAN", "starting_structure": "a calculated one from the Alexandria database"}, "values": {"sites": {"Ba": {"Vzz_1e21_V_per_m2": -2.29, "asymmetry": 0.72, "isotope": "137Ba", "quadrupole_coupling_size_MHz": 13.0, "highest_NQR_line_MHz": 7.06}, "Ir1": {"Vzz_1e21_V_per_m2": 1.56, "asymmetry": 0.0, "Vzz_axis": "along c", "isotope": "191Ir", "quadrupole_coupling_size_MHz": 30.8, "highest_NQR_line_MHz": 15.4}, "Ir2": {"Vzz_1e21_V_per_m2": -4.24, "asymmetry": 0.39, "Vzz_axis": "along c (towards a neighbouring Sb)", "isotope": "191Ir", "quadrupole_coupling_size_MHz": 83.7, "highest_NQR_line_MHz": 42.9}, "Pd": {"Vzz_1e21_V_per_m2": 4.7, "asymmetry": 0.0, "isotope": "105Pd", "quadrupole_coupling_size_MHz": 75.0, "highest_NQR_line_MHz": 22.5}, "Sb1": {"Vzz_1e21_V_per_m2": -15.1, "asymmetry": 0.0, "isotope": "121Sb", "quadrupole_coupling_size_MHz": 198, "highest_NQR_line_MHz": 59.4}, "Sb2": {"Vzz_1e21_V_per_m2": -14.8, "asymmetry": 0.0, "isotope": "121Sb", "quadrupole_coupling_size_MHz": 194, "highest_NQR_line_MHz": 58.2}, "Sb3": {"Vzz_1e21_V_per_m2": 1.88, "asymmetry": 0.56, "isotope": "121Sb", "quadrupole_coupling_size_MHz": 24.6, "highest_NQR_line_MHz": 7.01}}}, "ground_state": {"method": "r²SCAN", "program": "our DFT code", "energy_above_hull_meV_per_atom": 27, "magnetic_order": "none"}, "notes_on_the_results": {"notes": ["At Ir1, a coarser mesh of k-points changes the gradient by 10%.", "By Löwdin's projections in our DFT code, Ir1's d orbitals hold 8.25 electrons, and dxy + dx²−y² − (dxz + dyz)/2 − dz² is −0.17, with z along the axis of Vzz; Ir2's d orbitals hold 8.22 electrons, and dxy + dx²−y² − (dxz + dyz)/2 − dz² is −0.15, with z along the axis of Vzz. These counts move charge from anions to cations, so they compare only between sites with like neighbours, and to about 0.03 electron. A positive imbalance makes Vzz more positive, but uneven p orbitals, which aren't counted, often outweigh it.", "The gradient at Pd is what is left of large parts that cancel. In our repeats of gradients over 0.3 × 10²¹ V/m² that passed our other checks, our DFT code's and VASP's sizes differed by over a quarter at 3 of 36 sites of Pd.", "The gradient at Ir1 and Ir2 is less sure than the known error says.", "At Ba, Pd, Sb1, Sb2 and Sb3, a coarser mesh of k-points may change the gradient by up to a quarter, or by 0.04 × 10²¹ V/m² where it is small."]}, "run_times": {"this_property": ["Our DFT code, r²SCAN single point with electric field gradients (10 atoms, 1,690 k-points): 2.9 min on 4 vCPUs (Intel Xeon).", "Our DFT code, r²SCAN single point with electric field gradients on a coarser k-mesh as a check (10 atoms, 768 k-points): 95 s on 4 vCPUs (Intel Xeon).", "Our DFT code, r²SCAN single point (10 atoms, 384 k-points): 46 s on 4 vCPUs (AMD EPYC).", "Together these used 21 vCPU-minutes."]}}